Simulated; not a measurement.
{"formula": "Ag2CuAsO4", "space_group": "P1", "property": "relaxed structure and formation energy", "method": {"name": "r²SCAN", "program": "dft", "known_error": "On oxides and halides in our tests, it missed measured formation enthalpies by 0.07 eV per atom and volumes by 1% on average. Its competing phases and elements may have used any of our builds. Put on one zero, their energies agreed within 0.13 meV per atom in nine of ten, but about one magnetic run in fifty ended in another state."}, "notes": ["A learned potential took the relaxation's first steps, and DFT finished it. No distortion of lower symmetry was looked for, except any that an order of spins or orbitals brings, so the crystal may be unstable against one.", "The hull is built from a list of measured and predicted phases of these elements, in the same method. Most of those were relaxed by a learned potential and then loosely by DFT, which in a few left the potential's cell as it was.", "In our tests the cohesive energies of 22 transition metals missed by 0.4 eV per atom on average, and a compound carries its elements' errors in proportion.", "A label such as Ag1 counts that element's sites, in the structure's order.", "The formation energy is relative to fcc Ag, fcc Cu, black As (not its usual form) and O₂ molecules.", "Our list of phases has no other structure of this formula, so none was compared.", "r²SCAN binds monovalent Cu in oxides too weakly against divalent Cu and the metal, by about 0.1 eV for each Cu atom in our test against measurement. So it makes Cu₂O unstable against CuO and Cu, though the real one is stable.", "r²SCAN puts Cu's and Ag's filled d levels too high, so such a compound's gap is typically 0.8 to 1.5 eV too narrow, and can close."], "caution": "Some of these results are doubtful; see the notes after them.", "values": {"formation_energy_eV_per_atom": -0.767, "energy_above_hull_meV_per_atom": 71, "cohesive_energy_eV_per_atom": 3.75, "band_gap_eV": 0.32, "gap_is_direct": false, "least_direct_gap_eV": 0.83, "density_g_per_cm3": 6.44, "volume_Å3_per_atom": 13.48, "magnetic_order": "none", "dimensions_of_bonding": 3, "is_polar": true, "nearest_neighbours_Å": {"As–O": 1.69, "Cu–O": 1.9, "Ag–O": 2.35}, "neighbours": {"Ag1 and Ag2": "4 O at 2.35 to 2.59 Å, 1 Cu at 2.65 to 2.76 Å and 2 Ag at 2.99 to 3.04 Å [AgO₄, with angles of 82 to 146°]", "Cu": "4 O (1 at 1.90, 1 at 1.91 and 2 at 2.24 Å, the nearest two 154° apart) and 2 Ag at 2.65 and 2.76 Å [CuO₄, with angles of 86 to 154°]", "As": "4 O (2 at 1.69, 1 at 1.70 and 1 at 1.72 Å) [AsO₄ tetrahedron, angles 104 to 113°]", "O1 and O2": "1 As at 1.69 to 1.72 Å, 1 Cu at 1.90 to 1.91 Å (As–O–Cu 118 to 144°) and 2 Ag at 2.43 to 2.59 Å", "O3 and O4": "1 As at 1.69 to 1.70 Å, 1 Cu at 2.24 Å and 2 Ag at 2.35 to 2.40 Å"}, "lowest_mixture_of_other_formulas": [{"formula": "AgCu4(AsO4)3", "space_group": "C2/c", "share_of_atoms": 0.625, "formation_energy_eV_per_atom": -1.038, "structure_is_from": "the Materials Project"}, {"formula": "Ag3AsO4", "space_group": "C2/c", "share_of_atoms": 0.25, "formation_energy_eV_per_atom": -0.757, "structure_is_by_analogy": true}, {"formula": "Ag", "share_of_atoms": 0.125}], "energy_above_that_mixture_meV_per_atom": 71}, "structure": {"cell": {"a": 4.998, "b": 5.058, "c": 5.294, "alpha": 63.7, "beta": 64.95, "gamma": 85.22}, "sites": [["Ag", "1a", 0, 0, 0], ["Ag", "1a", 0.1661, 0.7502, 0.5344], ["Cu", "1a", 0.3814, 0.6061, 0.9755], ["As", "1a", 0.7407, 0.3126, 0.4837], ["O", "1a", 0.0924, 0.2628, 0.2618], ["O", "1a", 0.5272, 0.9908, 0.6308], ["O", "1a", 0.6147, 0.5976, 0.2576], ["O", "1a", 0.753, 0.3794, 0.7667]], "relaxed_in": "r²SCAN", "before_relaxation": {"source": "a calculated one from the Alexandria database", "space_group": "P1", "cell": {"a": 5.078, "b": 5.114, "c": 5.446, "alpha": 63.6, "beta": 65.11, "gamma": 85.81}, "sites": [["Ag", "1a", 0, 0, 0], ["Ag", "1a", 0.175, 0.7478, 0.5304], ["Cu", "1a", 0.3823, 0.5989, 0.9837], ["As", "1a", 0.7412, 0.311, 0.4873], ["O", "1a", 0.0902, 0.2543, 0.2665], ["O", "1a", 0.5111, 0.989, 0.6453], ["O", "1a", 0.6182, 0.5976, 0.257], ["O", "1a", 0.7586, 0.3841, 0.7633]]}}, "notes_on_the_results": {"notes": ["With a gap as narrow as this crystal's, r²SCAN can put the wrong valley lowest, as it does in Ge.", "Through its 4 O, each Ag shares corners with 4 Ag (Ag–O–Ag 73 to 107°), 4 Cu and 4 As. Through its 4 O, Cu shares corners with 8 Ag and 4 As. Through its 4 O, As shares corners with 8 Ag and 4 Cu.", "No lower state came from starting with parallel or opposed spins.", "The band gap is indirect, from a point near k = (0.53, −0.32, 0.17) to Γ. The least direct gap lies at a point near k = (0.02, 0.15, 0.2). Here k is in the reciprocal axes of the conventional cell."]}, "run_times": {"relaxation_and_ground_state": ["The learned potential PET-MAD, first guess at the structure, which DFT may not use (8 atoms): 12 s on 4 vCPUs (Intel Xeon).", "r²SCAN single point, 6 runs (8 atoms): from 9 s (120 k-points, light settings) to 32 s (384 k-points) on 4 vCPUs (Intel Xeon), summing to 2.2 min.", "r²SCAN relaxation (8 atoms, 180 k-points, 7 steps): 47 s on 4 vCPUs (Intel Xeon Platinum 8488C).", "r²SCAN single point with band energies (8 atoms, 216 k-points, bands at 602 k-points): 3 s on one H100 GPU.", "r²SCAN single point with band energies, 2 runs (8 atoms, 216 k-points): 19 s (bands at 37 k-points) and 29 s (bands at 30 k-points) on 4 vCPUs (Intel Xeon).", "Together these used 16 vCPU-minutes and 3 s of an H100."]}}